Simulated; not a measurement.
{"material": "A free film of polar orthorhombic (Pca2₁) HfO2 with (111) faces, 5 layers of cations thick, at its crystal's own lattice, with 3 × (HCl taken up) on each face of the cell", "series": ["A free film of polar orthorhombic (Pca2₁) HfO2 with (111) faces, 5 layers of cations thick, at its crystal's own lattice, with both faces ended alike. What changes is the ending.", "A free film of HfO2 with faces that come from the fluorite cube's {111}, 5 layers of cations thick, at its crystal's own lattice, with 3 × (HCl taken up) on each face of the cell. What changes is the phase and its face.", "A free film of polar orthorhombic (Pca2₁) HfO2 with (111) faces, 5 layers of cations thick, at its crystal's own lattice, with n × (HCl taken up) on each face of the cell. What changes is the number n.", "A free film of a compound in the phase polar orthorhombic (Pca2₁) with (111) faces, 5 layers of cations thick, at its crystal's own lattice, with 3 × (HCl taken up) on each face of the cell. What changes is the compound."], "method": "Plane-wave PAW DFT in VASP 6.6.1, with static nuclei and a 600 eV cutoff, on a neutral periodic film of Hf20O40Cl6H6 with 14 Å of vacuum and a dipole correction. It was cut from the crystal's r²SCAN+rVV10 structure (indexed on a cell of 5.225, 5.015 and 5.038 Å at 90.0°, 90.0° and 90.0°), with a face of 7.108 × 7.242 Å at 60.8°. Energies are on a 1×2 k-mesh that is shifted off Γ. Levels are on a 2×2 one with Γ, which can miss a band's edge, and so are HSE06's energies, as differences from r²SCAN+rVV10's. One-shot HSE06 is HSE06's energy and levels on r²SCAN+rVV10's orbitals, without self-consistency. There is no vibrational energy, substrate or electrode. The learned potential PET-MAD, with an electrostatic term of ours, relaxed 2890 arrangements of a face on 4 cuts of the crystal, with the inside held, and then 96 whole films. It also relaxed 3 starts made from the forms that like films take at another thickness or strain, in a smaller cell or in a like compound. This film comes from such a start. With steps from PET-MAD, r²SCAN+rVV10 relaxed 8 structures, and this is the lowest that keeps the phase. The others ended +0.27, +0.37, +0.37, +0.37, +0.47, +0.47 and +0.48 eV from it. No larger cell was searched, and no other phase unless this film or a like one fell into it. Every atom was free, with no symmetry. The other functionals' values are single points on that structure and on its crystal's. By our own marks, a film keeps its phase if at most a twentieth of its middle layers' bonds break, as few are new, and as vectors they lie within 0.35 Å of the crystal's on average. A bond that moves by over 1.2 Å counts as broken.", "known_errors": ["We have no measured energy for this sort of ending.", "The crystals' ionisation energies in HSE06, one-shot or self-consistent, against 9 from photoemission on oxides and GaN: 7% off on average (our mark is 10%), and 3 are too large in size; the changes between them are 71% off (mark 50%), and 24 of 27 go the right way. This missed our marks.", "A search with twice the effort, from another seed, found a lower form, by over 0.02 J/m², in 3 of 34 films with an ending or moved ions that keep their phase. The largest gain was 0.09 J/m², or 8% of their mean surface energy.", "The records give the forms so found, but a film with no such start may have missed as much.", "With hydrogen on the faces, the levels depend on which of several nearly tied arrangements is lowest. In 33 of our first 94 watered films with several forms, those within 0.1 eV of each other differed by over 0.5 eV in the vacuum's step, and by up to 1.9 eV, or 30% of an ionisation energy.", "In PBEsol, Quantum ESPRESSO's energies for each area differ from VASP's by 1.1% on average, in 82 of our bare films.", "On average over the 348 of our bare HfO2 films that had both, one-shot HSE06 differs from self-consistent HSE06 by 0.3% in the energy for each area, +0.05 eV (+0.6%) in the ionisation energy and +0.13 eV (+2.5%) in the gap.", "Another code, our DFT code, with its own PAW files, puts the polar, antipolar and tetragonal crystals' r²SCAN+rVV10 energies over the monoclinic's within 2.1 meV per cation of VASP's, and within 3.5%."], "doubts": ["Some of these results are doubtful; see the notes after them."], "thickness_at_the_crystal's_density_nm": 1.47, "r²SCAN+rVV10_phase": "Of the 53 bonds that its middle has as cut, it has broken 0, and it has made 0 new. As vectors they lie 0.12 Å from the crystal's. The coordination there is 6.6. So it keeps its phase.", "energies": {"about": "The film's energy over that of its crystal and the gases, for the area of its two faces, so it's their mean. The cell takes up 6 HCl, as free molecules at 0 K.", "excess_energy_J_per_m2": {"r²SCAN+rVV10": 0.07, "r²SCAN": 0.035, "PBEsol": -0.012, "LDA": -0.192, "one-shot HSE06": 0.058}, "the_compound's_usual_phase": "monoclinic (P2₁/c)", "the_film's_energy_over_that_phase's_crystal_and_the_gases_meV_per_cation": {"r²SCAN+rVV10": 64.5, "r²SCAN": 71.5, "PBEsol": 56.5, "LDA": -5.3, "one-shot HSE06": 88.3}, "its_own_crystal's_part_of_that_meV_per_cation": {"r²SCAN+rVV10": 44.8, "r²SCAN": 61.7, "PBEsol": 60.0, "LDA": 48.6, "one-shot HSE06": 71.9}, "coverage": "6.68 × (HCl taken up) per nm²", "energy_of_the_change_from_the_bare_film_eV": {"for": "each (HCl taken up)", "r²SCAN+rVV10": -1.582, "r²SCAN": -1.371, "PBEsol": -1.34, "LDA": -1.739, "one-shot HSE06": -1.213, "methods_agree_on_the_sign": "yes"}}, "r²SCAN+rVV10_stress": {"about": "The film's stress beyond its crystal's, as the mean of its two faces. It's positive where a face would shrink, and x is along the cell's first axis.", "excess_stress_N_per_m": {"xx": -1.41, "yy": -2.0, "xy": -0.51}}, "r²SCAN+rVV10_polarisation": {"the_crystal's_bound_charge_by_formal_charges": "0.91 e on each face of the cell (33 μC/cm²), positive on the bottom", "cations'_mean_shift_against_the_anions_along_x_y_and_the_normal_A": {"in_the_crystal": [0.204, -0.114, -0.168], "in_the_film's_middle": [0.192, -0.097, -0.065]}, "about_that_shift": "The film's is the crystal's, plus the mean change in each middle cation's offset from the centre of the 8 anions that are its nearest in the unstrained crystal. ", "that_shift_in_the_middle_along_the_crystal's_as_percent_of_it": 74}, "levels_eV": {"the_top's_vacuum_over_the_bottom's": {"r²SCAN+rVV10": 1.78, "r²SCAN": 1.78, "PBEsol": 1.6, "LDA": 1.6}, "about_the_edges": "Against the vacuum beside each face. The film's own edges are its last filled and first empty levels, wherever in the film they lie. The crystal's edges are those of the bulk, placed by the mean potential at the middle layers' cations, so they leave out surface states and confinement.", "the_film's_own_edges": {"r²SCAN+rVV10": {"top": {"ionisation_energy": 7.9, "electron_affinity": 5.41}, "bottom": {"ionisation_energy": 6.12, "electron_affinity": 3.63}, "gap": 2.49}, "one-shot HSE06": {"top": {"ionisation_energy": 8.56, "electron_affinity": 4.91}, "bottom": {"ionisation_energy": 6.78, "electron_affinity": 3.13}, "gap": 3.65}}, "the_crystal's_edges": {"r²SCAN+rVV10": {"top": {"ionisation_energy": 9.23, "electron_affinity": 4.25}, "bottom": {"ionisation_energy": 7.45, "electron_affinity": 2.47}, "gap": 4.98}, "one-shot HSE06": {"top": {"ionisation_energy": 9.98, "electron_affinity": 3.75}, "bottom": {"ionisation_energy": 8.2, "electron_affinity": 1.97}, "gap": 6.23}}, "change_in_the_crystal's_ionisation_energy_from_the_bare_film_as_the_faces'_mean": {"r²SCAN+rVV10": 0.94, "one-shot HSE06": 0.94, "methods_agree_on_the_sign": "yes"}}, "r²SCAN+rVV10_structure": {"about": "Coordinations are Hoppe's effective ones, with their weighted bond lengths. An anion's charge is Bader's, with its hydrogens'. A face's anions are those down to 1.2 Å under its outer layer of cations.", "space_group_within_0.05_A": "P1", "its_cut_leaves_two_like_faces": false, "the_crystal": {"coordination": 6.8, "bond_A": 2.131, "bader_charge_e": 2.67, "anions": ["4 O on 3 cations at 2.10 Å, -1.32 e", "4 O on 4 cations at 2.17 Å, -1.34 e"]}, "layers_of_cations_from_the_top": {"coordination": [6.3, 6.5, 6.6, 6.6, 6.7], "bond_A": [2.161, 2.115, 2.124, 2.129, 2.18], "bader_charge_e": [2.64, 2.66, 2.67, 2.66, 2.63]}, "spacings_between_them_A": [3.009, 2.962, 2.96, 2.947], "their_changes_from_the_crystal's_percent": [2.4, 0.8, 0.7, 0.3], "each_face's_anions_and_any_foreign_ones_inside": {"top": ["2 Cl on 1 cation at 2.49 Å, -0.67 e", "1 Cl on 2 cations at 2.57 Å, -0.66 e", "4 O on 3 cations at 2.09 Å, -1.30 e", "2 O on 4 cations at 2.20 Å, -1.33 e", "1 OH on 2 cations at 2.09 Å, -0.67 e", "1 OH2 on 1 cation at 2.18 Å, +0.02 e"], "bottom": ["2 Cl on 1 cation at 2.55 Å, -0.69 e", "1 Cl on 2 cations at 2.68 Å, -0.69 e", "2 O on 3 cations at 2.09 Å, -1.29 e", "2 O on 4 cations at 2.19 Å, -1.33 e", "3 OH on 3 cations at 2.24 Å, -0.69 e"]}, "cell_A": [[7.108, 0.0, 0.0], [3.538, 6.319, 0.0], [0.0, 0.0, 31.2]], "fractional_positions": {"Cl": "0.0367 0.9445 0.7755; 0.8389 0.5803 0.7736; 0.3000 0.2133 0.7457; 0.4189 0.7500 0.2478; 0.0159 0.4056 0.2316; 0.6287 0.2220 0.2245", "H": "0.5779 0.5213 0.7699; 0.3217 0.6565 0.7671; 0.7483 0.9052 0.7447; 0.3373 0.4156 0.2566; 0.0118 0.0875 0.2500; 0.7532 0.9019 0.2465", "O": "0.4506 0.5317 0.7554; 0.7438 0.9247 0.7138; 0.7935 0.3043 0.7038; 0.3126 0.8472 0.6974; 0.1472 0.6146 0.6890; 0.6810 0.6625 0.6666; 0.1341 0.2092 0.6601; 0.5179 0.2473 0.6553; 0.9361 0.9461 0.6316; 0.4102 0.6204 0.6188; 0.4662 0.9809 0.6121; 0.9828 0.5421 0.6092; 0.8083 0.3254 0.5927; 0.3371 0.3455 0.5716; 0.7851 0.8721 0.5625; 0.1783 0.9489 0.5602; 0.5924 0.6332 0.5337; 0.0602 0.3249 0.5240; 0.6494 0.2252 0.5201; 0.1318 0.6741 0.5191; 0.4648 0.0175 0.4990; 0.9927 0.0369 0.4767; 0.4469 0.5466 0.4674; 0.8370 0.6362 0.4645; 0.2493 0.3154 0.4388; 0.7106 0.0242 0.4308; 0.3140 0.9086 0.4265; 0.7926 0.3615 0.4232; 0.1234 0.7028 0.4060; 0.6538 0.7323 0.3815; 0.1065 0.2207 0.3713; 0.4882 0.3284 0.3676; 0.8848 0.9880 0.3478; 0.3520 0.7420 0.3410; 0.9831 0.5838 0.3335; 0.4445 0.0589 0.3232; 0.7576 0.4119 0.3143; 0.3147 0.4306 0.2878; 0.0170 0.0647 0.2808; 0.7950 0.8586 0.2762", "Hf": "0.9670 0.4787 0.6993; 0.9913 0.9886 0.6956; 0.4755 0.5208 0.6856; 0.4660 0.0014 0.6791; 0.6651 0.6627 0.5963; 0.6512 0.1605 0.5958; 0.1406 0.2178 0.5930; 0.1296 0.7052 0.5888; 0.3239 0.3528 0.5030; 0.3106 0.8467 0.5006; 0.8009 0.9000 0.4974; 0.7909 0.3876 0.4931; 0.9858 0.0354 0.4086; 0.9743 0.5261 0.4058; 0.4626 0.5837 0.4029; 0.4518 0.0778 0.3973; 0.6377 0.7265 0.3149; 0.1149 0.2838 0.3076; 0.6541 0.1992 0.3075; 0.1173 0.7587 0.3067"}}, "notes_on_the_results": {"doubts": ["By formal charges, the crystal's polarisation and any moved ions leave over 11 μC/cm² on each face. So its energy and stress include those of the field and the changed polarisation throughout it, and aren't its faces' own."]}, "run_times": ["a crystal's r²SCAN+rVV10 relaxation in VASP, with steps from PET-MAD (12 atoms): 430 s on 8 vCPUs (AMD EPYC).", "a search of the faces with the learned potential PET-MAD, 8 runs (60 to 72 atoms): 342 to 1,489 s each on 16 vCPUs (AMD EPYC, Intel Xeon).", "a film's r²SCAN+rVV10 relaxation in VASP, with steps from PET-MAD, 12 runs (60 to 72 atoms): 472 to 3,162 s each on 16 vCPUs (AMD EPYC, Intel Xeon).", "relaxations with the learned potential PET-MAD, 5 runs (60 to 72 atoms): 41 to 123 s each on 8 vCPUs (AMD EPYC, Intel Xeon).", "a film's single points in VASP, in r²SCAN+rVV10, r²SCAN, PBEsol and the LDA, with Bader's charges by critic2, 2 runs (60 to 72 atoms): 958 to 2,284 s each on 16 vCPUs (AMD EPYC, Intel Xeon).", "a film's one-shot HSE06 single point in VASP, after one in r²SCAN+rVV10 (72 atoms): 1,000 s on 32 vCPUs (AMD EPYC).", "a crystal's single points in VASP, in r²SCAN+rVV10, r²SCAN, PBEsol and the LDA, with Bader's charges by critic2, 2 runs (12 atoms): 207 to 257 s each on 8 vCPUs (AMD EPYC).", "a crystal's one-shot HSE06 single point in VASP, after one in r²SCAN+rVV10, 3 runs (12 atoms): 124 to 188 s each on 8 vCPUs (AMD EPYC).", "a crystal's r²SCAN+rVV10 relaxation in VASP, with steps from PET-MAD (12 atoms): 473 s on 16 vCPUs (AMD EPYC).", "a crystal's single points in VASP, in r²SCAN+rVV10, r²SCAN, PBEsol and the LDA, with Bader's charges by critic2 (12 atoms): 176 s on 16 vCPUs (AMD EPYC).", "a film's one-shot HSE06 single point in VASP, after one in r²SCAN+rVV10 (60 atoms): 1,053 s on 16 vCPUs (AMD EPYC).", "a molecule's r²SCAN+rVV10 relaxation in VASP, and its single points in the other functionals (2 atoms): 239 s on 16 vCPUs (AMD EPYC)."]}